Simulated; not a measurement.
{"step": "CHOH* → CH* + OH*", "face": "Mo(321)", "about": "Part of a network of reactions for the thermal atomic layer deposition of Mo on itself. The slab was cut from the crystal at rev-vdW-DF2's lattice (a = 3.149 Å), and is 8.2 Å thick, with its lowest 45% of atoms held. It has narrow (110) terraces, between close-packed steps. In rev-vdW-DF2's tests of this slab with Cl, CO and an adatom, a finer k-mesh than the energies' moved an energy of adsorption by up to 0.02 eV (0.9%), a wider cell (where the site was the same) by 0.010 eV (0.5%), and more held layers by 0.007 eV (0.4%), where the percentages are of those energies' mean size.", "method": "Plane-wave PAW DFT in our DFT code. rev-vdW-DF2 made the structures and vibrations, from starts that learned potentials proposed, and r²SCAN+rVV10, optB88-vdW and RPBE are single points on those structures. optB88-vdW is close kin to rev-vdW-DF2, so their agreement shows little, and RPBE has no dispersion, so it binds large fragments too weakly. A star marks what is adsorbed. Each fragment is alone in its cell on a clean face, where a film that grows is crowded and rough. Energies are electronic, with no zero-point energy unless they say so. The slab is Mo66, with its lowest 30 atoms held, in a cell of 1.11 nm² by 25 Å, with a dipole correction. Its k-mesh is 2×2 shifted for structures and 3×3 for energies, which are extrapolated from a Gaussian smearing of 0.2 eV. Each energy had a search for lower electronic states. rev-vdW-DF2's also tested for a magnet, and the other methods have spin only where it found one. Wavenumbers are with the slab held still, so by the reduced mass the stretch of a bond to one of its atoms is too low, by up to about half where that atom is much the lighter. Reactants and products are each at their lowest found, and apart, from runs that aren't among those timed here. Atoms count as bonded within 1.22 times the sum of their covalent radii plus 0.1 Å, and hollows of different stacking aren't told apart.", "search": "The learned potential PET-MAD began 18 scans and 40 guesses with the bonds half made, and refined the lowest, which it also tried at 24 other places. Another learned potential climbed from 32 copies of the lowest tops. DFT tried 3 of the lowest paths, and a lower one may exist. Moves between sites and conformers are taken to be faster than the step. One calculator jumped between all these structures, which is the likely cause of any warning on its trajectory's energy.", "known_errors": ["Against 15 barriers of small molecules on Ru, Rh, Ir and NiAl, derived from measurements (three are those of functionals that match molecular beams, one of them RPBE), the mean absolute error was 0.41 eV (46% of the mean size) in rev-vdW-DF2, 0.50 (55%) in r²SCAN+rVV10, 0.35 (39%) in optB88-vdW and 0.16 (18%) in RPBE. On average rev-vdW-DF2 put the 7 from the gas 0.56 eV (77%) too low, the 5 splittings on the surface 0.29 eV (31%) too low and the 3 recombinations 0.28 eV (22%) too high. In rev-vdW-DF2, 29 differences between them of over 0.2 eV (0.87 on average) were 58% off, and 86% had the right sign. So rev-vdW-DF2 missed our pass mark (0.2 eV and 25%, with differences under 50% off and 85% right in sign). RPBE met it. Trends between faces are barely tested. No measured case had a halogen, a precursor or a large ligand, or was on Mo or a silicide.", "A random 162 steps were searched again on PET-MAD alone, about three times as hard and from another seed. In rev-vdW-DF2 its top was over 0.1 eV lower (about 14% of a typical barrier) in 24, and that much higher in 11. Only 10 of the lower ones were converged saddles that lead to the products, and those were at most 0.5 eV lower.", "As a test of the program alone, VASP made r²SCAN+rVV10 single points on the same structures for 1099 steps of smaller fragments without spin. Its barriers differed from our DFT code's by a mean 0.004 eV (0.6% of their mean size), and by at most 0.03."], "outcome": "The top is a saddle that was converged on DFT's forces, with a negative curvature along its mode. DFT relaxations from its two sides gave the structures before and after it. Those could stop at 0.05 eV/Å, so either may be a shelf and no true minimum.", "top_above_the_reactants_eV": {"rev-vdW-DF2": 0.25, "r²SCAN+rVV10": 0.16, "optB88-vdW": 0.24, "RPBE": 0.11, "range": "0.14 eV, 74% of their mean size (0.09 eV without RPBE)"}, "reaction_energy_eV": {"rev-vdW-DF2": -2.31, "r²SCAN+rVV10": -2.56, "optB88-vdW": -2.32, "RPBE": -2.33, "range": "0.25 eV, 11% of their mean size (0.25 eV without RPBE)", "signs": "agree"}, "rates": {"about": "By transition-state theory, at kT/h over the highest in free energy of the top and the two sides, with no tunnelling, diffusion or count of equivalent paths. Where two fragments meet, a constant is per site, and is to be multiplied by both coverages. The adsorbate's atoms vibrate harmonically on a rigid slab, with imaginary modes and those under 50 cm⁻¹ raised to that, which understates the entropy of what is loosely bound.", "°C": [200, 300, 400], "forward": {"rev-vdW-DF2_zero_point_change_to_the_top_eV": -0.06, "rev-vdW-DF2_prefactor_over_the_top_at_300_°C_per_s": "1.4e+13", "log10_rate_constant_per_s": {"rev-vdW-DF2": [11.1, 11.5, 11.8], "r²SCAN+rVV10": [12.0, 12.3, 12.5], "optB88-vdW": [11.2, 11.6, 11.9], "RPBE": [12.5, 12.7, 12.8], "range": [1.4, 1.2, 1.0], "range_without_RPBE": [0.9, 0.8, 0.7]}}, "backward": {"rev-vdW-DF2_zero_point_change_to_the_top_eV": 0.02, "rev-vdW-DF2_prefactor_over_the_top_at_300_°C_per_s": "7.0e+12", "log10_rate_constant_per_s": {"rev-vdW-DF2": [-14.6, -9.8, -6.4], "r²SCAN+rVV10": [-16.3, -11.2, -7.6], "optB88-vdW": [-14.6, -9.8, -6.4], "RPBE": [-13.3, -8.7, -5.5], "range": [3.0, 2.5, 2.1], "range_without_RPBE": [1.7, 1.4, 1.2]}}}, "in_rev-vdW-DF2": {"apart": {"CHOH*": "C to 3 Mo; O to 1 Mo", "CH*": "C to 4 Mo", "OH*": "O to 2 Mo"}, "along_the_path": {"before": {"eV_against_the_top_on_the_structures_mesh": -0.06, "parting_C1–O3_Å": 1.49, "bonded": "C to 3 Mo; O to 1 Mo"}, "top": {"eV_against_the_top_on_the_structures_mesh": 0.0, "parting_C1–O3_Å": 1.71, "bonded": "C to 3 Mo; O to 1 Mo"}, "after": {"eV_against_the_top_on_the_structures_mesh": -2.39, "parting_C1–O3_Å": 3.66, "bonded": "C to 4 Mo; O to 2 Mo"}}, "at_the_top": {"bonds_to_the_slab_Å": {"C1–Mo(s)": [2.11, 2.27, 2.3], "O3–Mo(s)": [2.1]}, "own_bonds_Å": {"C1–H2": 1.1, "C1–O3": 1.71, "O3–H4": 0.98}, "bader_charge_e": -0.93, "bader_charges_e": {"C1": -0.56, "H2": 0.06, "O3": -0.97, "H4": 0.55}, "work_function_eV": {"clean": 4.45, "with_it": 4.32}, "d_band_centre_of_the_bonded_atoms_when_clean_eV": -0.17, "largest_move_of_a_slab_atom_Å": 0.13, "wavenumbers_cm-1": "379i 119 171 360 418 435 488 605 897 1040 2951 3548", "structure_Å": "C1 0.00 0.00 1.18; H2 -0.45 -0.74 1.86; O3 -0.28 1.42 2.10; H4 -1.20 1.34 2.44; Mo(s) -1.21 -0.44 -0.69; Mo(s) -0.26 2.00 0.08; Mo(s) 1.78 -0.01 0.05"}}, "run_times": ["a search for a fragment's poses with the learned potential PET-MAD (70 atoms): 116 s on 16 vCPUs (AMD EPYC).", "a search for a step's saddles with the learned potential PET-MAD (70 atoms): 1,197 s on 16 vCPUs (Intel Xeon).", "rev-vdW-DF2 search for a saddle and its ends in our DFT code, with the learned potential PET-MAD choosing the steps (70 atoms): 736 s on 16 vCPUs (AMD EPYC).", "rev-vdW-DF2 relaxation of a slab in our DFT code (66 atoms): 29 s on 16 vCPUs (AMD EPYC).", "rev-vdW-DF2 single point on a slab in our DFT code, with a search for lower electronic states, 3 runs (66 to 70 atoms): 16 to 1,482 s each on 16 vCPUs (AMD EPYC, Intel Xeon).", "r²SCAN+rVV10 single point on a slab in our DFT code, with a search for lower electronic states, 2 runs (66 to 70 atoms): 117 to 234 s each on 16 vCPUs (AMD EPYC).", "optB88-vdW single point on a slab in our DFT code, with a search for lower electronic states, 2 runs (66 to 70 atoms): 36 to 88 s each on 16 vCPUs (AMD EPYC, Intel Xeon).", "RPBE single point on a slab in our DFT code, with a search for lower electronic states, 2 runs (66 to 70 atoms): 34 to 175 s each on 16 vCPUs (AMD EPYC, Intel Xeon).", "searches for saddles and their ends with a learned potential, and not DFT (70 atoms): 9 s on one shared H100.", "rev-vdW-DF2 force constants of an adsorbate by finite differences in our DFT code (70 atoms): 302 s on 16 vCPUs (AMD EPYC)."]}